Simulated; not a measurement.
{"formula": "TiCoSn", "space_group": "Pnma", "property": "altermagnetism and spin splitting", "method": {"name": "r²SCAN", "program": "The DFT code and BoltzTraP2 26.3.1", "known_error": "Its classing of a given order agreed with a second analysis for all 137 antiferromagnets in our tests, and r²SCAN overstated the largest splitting by 40% in the one metal that we set against photoemission (Yang et al., arXiv:2405.12575)."}, "notes": ["The remaining notes are on the crystal's structure and ground state.", "r²SCAN puts the magnetic metals Cr, Fe and Co too low in energy beside many of their compounds, so one that has been made can seem unstable, most of all where that element is among its competing phases.", "r²SCAN can give a metal moments that are too large, or that the real one lacks, and can choose the wrong order."], "caution": "The crystal's structure or ground state is in some doubt; see the notes after the results.", "structure": {"cell": {"a": 6.384, "b": 4.248, "c": 7.348}, "sites": [["Ti", "4c", 0.0001, 0.25, 0.2499], ["Co", "4c", 0.1372, 0.25, 0.5721], ["Sn", "4c", 0.233, 0.25, 0.9121]], "relaxed_in": "r²SCAN", "starting_structure": "a guess, made by putting other elements into a known structure and scaling its cell"}, "values": {"is_altermagnet": true, "largest_spin_moment_within_a_sphere_μB": 1.37, "wave_type": "d", "mean_splitting_in_the_top_1_eV_of_filled_states_eV": 0.049, "mean_splitting_in_the_bottom_1_eV_of_empty_states_eV": 0.058, "largest_splitting_in_those_filled_states_eV": 0.338, "largest_spin_polarisation_of_a_current_percent": 11, "is_clearly_below_other_sorts_of_order": null, "best_other_order_less_best_altermagnet_meV_per_magnetic_atom": 13}, "ground_state": {"method": "r²SCAN", "program": "dft", "energy_above_hull_meV_per_atom": 122, "magnetic_order": "antiferromagnetic"}, "notes_on_the_results": {"notes": ["In the calculated order, spins are parallel out to 2.95 Å, and opposed in all of the Co–Co pairs at 4.13 Å and in none at 4.25 Å. The real crystal's pattern can be another.", "It is an altermagnet, of d-wave type. No translation or inversion takes one spin's atoms to the other's, but a twofold screw rotation does. So the two spins' bands are split, with a sign that changes across two surfaces through Γ. Of the orders that were searched, the best that isn't an altermagnet lies 20 meV per Co higher. An order that alternates from cell to cell is no altermagnet. For each of the 7 distinct ways to double the cell, the one that is most like this order was also run, with no atom moved from this order's own relaxed structure. The lowest of those, which alternates across the (001) planes, lies 13 meV per Co higher. The energy that is given for the best other order counts the lowest of the doubled cells too.", "The splittings leave out spin–orbit coupling, and are between each band and the same band of the other spin at its k-point. A mean splitting is over a mesh of 1,009 k-points that is skewed to keep off the planes where symmetry allows no splitting. The largest splitting found in the top 1 eV of the filled states is 0.34 eV, between −0.06 and +0.28 eV from the Fermi level, at a point near k = (0.25, 0, 0.33). Bands are paired in order of energy, which understates a splitting where they cross. By BoltzTraP2, at 300 K and with one relaxation time for both spins, a current is polarised by up to 11%, one way along [1 0 1] and the other way along [1 0 −1]. Here k is in the reciprocal axes of the conventional cell.", "The remaining notes are on the crystal's structure and ground state.", "The crystal's relaxation moved far from the starting structure.", "Another structure of this formula, one from the Materials Project in space group F-43m, lies 33 meV per atom below the crystal."]}, "run_times": {"this_property": ["r²SCAN single point with band energies (12 atoms, 432 k-points, bands at 504 k-points, spin-polarised): 45 s on 16 vCPUs (AMD EPYC).", "BoltzTraP2, band interpolation and Boltzmann transport for one spin (12 atoms, 8 bands, 300 irreducible k-points): 3 s on 16 vCPUs (Intel Xeon).", "r²SCAN single point, 8 runs (spin-polarised): from 10 s (12 atoms, 192 k-points) to 60 s (24 atoms, 96 k-points) on 16 vCPUs, summing to 3.7 min.", "Together these used 71 vCPU-minutes."]}}